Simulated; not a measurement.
{"formula": "SmIrIn2", "space_group": "Cmcm", "property": "relaxed structure and formation energy", "method": {"name": "r²SCAN", "program": "our DFT code", "known_error": "On compounds of trivalent lanthanides with 4f in the core in our tests, it missed measured volumes by 1.5% and five formation enthalpies by 0.1 eV per atom on average. Its competing phases and elements may have used one too. Put on one zero, their energies agreed within 0.13 meV per atom in nine of ten, but about one magnetic run in fifty ended in another state."}, "notes": ["A learned potential took the relaxation's first steps, and DFT finished it. No distortion of lower symmetry was looked for, except any that an order of spins or orbitals brings, so the crystal may be unstable against one.", "The values with spin–orbit coupling rest on a further run, with no atom moved. All the others leave it out. The coupling's change in the states at the Fermi level is from a coarse mesh of k-points, which in our tests left it up to 0.06 per eV per atom off.", "The hull is built from a list of measured and predicted phases of these elements, in the same method. Most of those were relaxed by a learned potential and then loosely by DFT, which in a few left the potential's cell as it was.", "The states at the Fermi level are averaged over about 0.1 eV.", "Our list of phases has no other structure of this formula, so none was compared.", "Sm is calculated as trivalent, with its 4f electrons held in the core, so their moment and levels are left out. Its PAW file is pslibrary's, regenerated with an added f projector that was set by agreement with VASP.", "Holding 4f in the core leaves false steps in formation energy from one lanthanide to the next. The energy above the hull mostly cancels these steps. A frozen 4f shell overstates the lanthanides' contraction. In our r²SCAN tests against measured cells, insulators' volumes were typically 2% too large with Pr or Nd and 1 to 2% too small with Dy to Tm, against 0.5% too large with Y, La or Lu.", "Its values with spin–orbit coupling are our DFT code's without it, plus the changes that VASP finds in r²SCAN, since our DFT code can't add it with our PAW files that hold 4f electrons in the core."], "structure": {"cell": {"a": 4.361, "b": 10.303, "c": 7.958}, "sites": [["Sm", "4c", 0, 0.0701, 0.25], ["Ir", "4c", 0, 0.7806, 0.25], ["In", "8f", 0, 0.3552, 0.0513]], "relaxed_in": "r²SCAN", "before_relaxation": {"source": "a calculated one from the Materials Project", "space_group": "Cmcm", "cell": {"a": 4.341, "b": 10.313, "c": 8.02}, "sites": [["Sm", "4c", 0, 0.07, 0.25], ["Ir", "4c", 0, 0.7796, 0.25], ["In", "8f", 0, 0.3553, 0.0506]]}}, "values": {"formation_energy_eV_per_atom": -0.675, "energy_above_hull_meV_per_atom": 0, "band_gap_eV": 0.0, "states_at_fermi_level_per_eV_per_atom": 0.58, "unenhanced_sommerfeld_coefficient_mJ_per_K2_per_mol_of_atoms": 1.36, "density_g_per_cm3": 10.63, "volume_Å3_per_atom": 22.35, "magnetic_order_without_4f_moments": "none", "formation_energy_with_spin_orbit_eV_per_atom": -0.681, "band_gap_with_spin_orbit_eV": 0.0, "states_at_fermi_level_with_spin_orbit_per_eV_per_atom": 0.57, "dimensions_of_bonding": 3, "is_polar": false, "nearest_neighbours_Å": {"Ir–In": 2.78, "Sm–Ir": 2.98}, "neighbours": {"Sm": "3 Ir (1 at 2.98 and 2 at 3.08 Å) and 10 In (4 at 3.33, 2 at 3.34 and 4 at 3.49 Å)", "Ir": "6 In (2 at 2.78 and 4 at 2.80 Å) and 3 Sm (1 at 2.98 and 2 at 3.08 Å)", "In": "3 Ir (1 at 2.78 and 2 at 2.80 Å), 4 In (1 at 3.09, 1 at 3.16 and 2 at 3.18 Å) and 5 Sm (2 at 3.33, 1 at 3.34 and 2 at 3.49 Å)"}, "lowest_mixture_of_other_formulas": [{"formula": "SmIrIn", "space_group": "P-62m", "share_of_atoms": 0.562, "formation_energy_eV_per_atom": -0.789, "structure_is_from": "the Materials Project"}, {"formula": "SmIrIn5", "space_group": "P4/mmm", "share_of_atoms": 0.438, "formation_energy_eV_per_atom": -0.518, "structure_is_by_analogy": true}], "energy_above_that_mixture_meV_per_atom": -4}, "notes_on_the_results": {"notes": ["The formation energy is relative to rhombohedral Sm, fcc Ir and tetragonal In.", "The relaxed crystal is itself among the listed phases, one from the Materials Project, and the Materials Project or the COD lists a sample in its space group.", "No lower state came from starting with parallel or opposed spins."]}, "run_times": {"relaxation_and_ground_state": ["The learned potential PET-OMat, first guess at the structure, which DFT may not use (8 atoms): 10 s on 4 vCPUs (AMD EPYC).", "Our DFT code, r²SCAN single point, 8 runs (8 atoms): from 12 s (72 k-points, spin-polarised) to 26 s (540 k-points) on 4 vCPUs (AMD EPYC), summing to 2.5 min.", "Our DFT code, r²SCAN single point, 4 runs (16 atoms, spin-polarised, light settings): from 15 s (120 k-points) to 22 s (128 k-points) on 16 vCPUs (AMD EPYC), summing to 74 s.", "Our DFT code, r²SCAN relaxation (8 atoms, 240 k-points, 6 steps): 13 s on 16 vCPUs (AMD EPYC).", "Our DFT code, r²SCAN single point with band energies (8 atoms, 240 k-points, bands at 244 k-points): 15 s on 16 vCPUs (AMD EPYC)."]}}